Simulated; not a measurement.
{"material": "Mo(110) on Hf-ended HfB₂(0001) (aluminium diboride structure)", "family": "metal films on borides", "design": {"metal": "Mo(110)", "substrate": "HfB2(0001):Hf"}, "interface": "Mo(110) on Hf-ended HfB₂(0001) (aluminium diboride structure)", "metal_structure": "bcc", "model": "A clean film on a clean face, at 0 K. It is strained to a common cell with at least six of its atoms to a layer, and never to a smaller one or a multiple of that, even where the two lattices match, so it usually meets the face at many different sites. The work of adhesion is the work to part them, or twice the metal's surface energy if that is less. The contact angle follows from it by the Young–Dupré equation.", "method": "r²SCAN+rVV10 with PAW at 450 eV, in the DFT code. The learned potential PET-MAD searched for the face's reconstruction and the film's placing, and DFT relaxed the lowest that it found, with the ceramic's lower half held and the film's outer layers rigid. There is no dipole correction. Each material's crystal and surface energy, and an insulator's band edges, were calculated once beforehand, and aren't among this design's timed runs.", "check_against_measurements": {"summary": "The work of adhesion was compared with published wetting, mostly read at second hand (Samsonov 1973, Passerone 2006 and 2007, and others). Nearly all is of liquid drops, whose works were divided by 0.78, the median ratio of the liquids' measured tensions to the calculated surface energies. On 18 pairs, changes were 1.21 J/m² off, against 1.36 for predicting none. All 18 were calculated to wet fully, though 13 were measured at over 90°, perhaps on oxidised faces. Each value is then twice the metal's surface energy, whatever the substrate. With one disputed pair, Cu on TiB₂, the method is no better than predicting no change. The height is unchecked. Those pairs are all on TiB₂, ZrB₂ and HfB₂, so the other borides are unchecked, as are films of Sb, Bi and compounds.", "properties": {"work of adhesion": {"bar": "missed, with an error in a change of 1.21 J/m² where at most 0.45 was allowed, and 55% of signs right where 80% were needed", "least_change_taken_as_resolved": "1.3 J/m²"}}}, "work_of_adhesion_J_per_m2": 4.95, "work_to_part_J_per_m2": 4.95, "work_to_part_before_sides_relax_J_per_m2": 5.12, "work_to_part_by_PET_MAD_J_per_m2": 4.85, "given_back_as_sides_relax_J_per_m2": {"film": 0.13, "ceramic": 0.03}, "contact_angle_degrees": 62, "metal_surface_energy_J_per_m2": 3.37, "ceramic_surface_energy_mean_of_both_faces_J_per_m2": 4.41, "first_layer_above_highest_ceramic_atom_angstrom": 2.53, "first_layer_to_nearest_ceramic_atom": {"Mo–Hf": {"least_angstrom": 2.7, "mean_angstrom": 2.85, "film_atoms": 6, "film_atoms_near_the_least": 6, "near_means_within_angstrom": 0.35}, "Mo–B": {"least_angstrom": 4.25, "mean_angstrom": 4.34, "film_atoms": 6, "film_atoms_near_the_least": 6, "near_means_within_angstrom": 0.35}}, "in_the_top_angstrom_of_a_cell_of_the_bare_face": "1 Hf", "area_angstrom2": 42.5, "film_principal_strains": [0.017, -0.0035], "angle_as_laid_between_film_shortest_in_plane_bond_and_face_shortest_repeat_degrees": 19.1, "k_mesh": [5, 3, 1], "structure_relaxed_by_PET_MAD": {"cell_angstrom": [[4.699, 2.713, 0.0], [-6.265, 5.425, 0.0], [0.0, 0.0, 28.794]], "elements": ["Hf", "Hf", "Hf", "Hf", "Hf", "B", "B", "B", "B", "B", "B", "B", "B", "B", "B", "Hf", "Hf", "Hf", "Hf", "Hf", "B", "B", "B", "B", "B", "B", "B", "B", "B", "B", "Hf", "Hf", "Hf", "Hf", "Hf", "B", "B", "B", "B", "B", "B", "B", "B", "B", "B", "Mo", "Mo", "Mo", "Mo", "Mo", "Mo", "Mo", "Mo", "Mo", "Mo", "Mo", "Mo", "Mo", "Mo", "Mo", "Mo", "Mo", "Mo", "Mo", "Mo", "Mo", "Mo", "Mo", "Mo"], "positions_angstrom": [[-3.119, 5.505, 14.076], [-1.594, 2.657, 14.081], [-0.006, 5.409, 14.09], [-6.215, 5.426, 14.078], [1.544, 2.748, 14.103], [-3.136, 3.626, 12.367], [3.133, 3.615, 12.358], [-0.01, 3.617, 12.366], [-1.555, 6.337, 12.357], [-4.696, 6.345, 12.355], [-1.57, 4.52, 12.367], [0.001, 1.811, 12.358], [1.556, 4.524, 12.36], [-4.692, 4.528, 12.363], [-3.127, 7.249, 12.36], [-3.131, 5.428, 10.625], [-1.568, 2.717, 10.623], [-0.001, 5.429, 10.621], [0.001, 0.005, 10.617], [1.565, 2.717, 10.616], [-3.132, 3.617, 8.891], [3.132, 3.617, 8.891], [0.0, 3.617, 8.891], [-1.566, 6.33, 8.891], [1.566, 0.904, 8.891], [-1.566, 4.521, 8.891], [0.0, 1.808, 8.891], [1.566, 4.521, 8.891], [-4.698, 4.521, 8.891], [3.132, 1.808, 8.891], [-3.132, 5.425, 7.114], [-1.566, 2.713, 7.114], [0.0, 5.425, 7.114], [0.0, 0.0, 7.114], [1.566, 2.713, 7.114], [-3.132, 3.617, 5.5], [3.133, 3.617, 5.5], [0.001, 3.617, 5.5], [-1.566, 6.33, 5.5], [1.567, 0.905, 5.5], [-1.567, 4.521, 5.5], [-0.001, 1.808, 5.5], [1.566, 4.521, 5.5], [-4.699, 4.521, 5.5], [3.132, 1.808, 5.5], [-0.892, 6.426, 16.61], [1.336, 4.56, 16.609], [-2.958, 8.185, 16.577], [1.49, 7.615, 16.717], [3.693, 6.034, 16.666], [-0.596, 9.529, 16.582], [-0.744, 7.971, 18.816], [1.383, 6.153, 18.831], [3.482, 4.352, 18.852], [-3.061, 6.595, 18.853], [-0.921, 4.8, 18.835], [1.162, 2.973, 18.836], [-0.827, 6.378, 21.072], [1.261, 4.57, 21.072], [-2.915, 8.187, 21.072], [1.522, 7.735, 21.072], [3.61, 5.926, 21.072], [-0.566, 9.543, 21.072], [-0.697, 7.961, 23.294], [1.392, 6.152, 23.294], [3.48, 4.344, 23.294], [-3.046, 6.604, 23.294], [-0.958, 4.796, 23.294], [1.131, 2.987, 23.294]]}, "structure_relaxed_by_DFT": {"cell_angstrom": [[4.699, 2.713, 0.0], [-6.265, 5.425, 0.0], [0.0, 0.0, 28.794]], "elements": ["Hf", "Hf", "Hf", "Hf", "Hf", "B", "B", "B", "B", "B", "B", "B", "B", "B", "B", "Hf", "Hf", "Hf", "Hf", "Hf", "B", "B", "B", "B", "B", "B", "B", "B", "B", "B", "Hf", "Hf", "Hf", "Hf", "Hf", "B", "B", "B", "B", "B", "B", "B", "B", "B", "B", "Mo", "Mo", "Mo", "Mo", "Mo", "Mo", "Mo", "Mo", "Mo", "Mo", "Mo", "Mo", "Mo", "Mo", "Mo", "Mo", "Mo", "Mo", "Mo", "Mo", "Mo", "Mo", "Mo", "Mo"], "positions_angstrom": [[-3.112, 5.496, 14.066], [-1.588, 2.656, 14.07], [-0.0, 5.412, 14.083], [-6.22, 5.424, 14.072], [1.544, 2.735, 14.091], [-3.13, 3.624, 12.388], [3.134, 3.614, 12.374], [-0.007, 3.614, 12.377], [-1.55, 6.334, 12.369], [-4.693, 6.34, 12.37], [-1.566, 4.519, 12.384], [0.003, 1.808, 12.371], [1.558, 4.52, 12.369], [-4.686, 4.526, 12.376], [-3.124, 7.243, 12.376], [-3.13, 5.428, 10.642], [-1.566, 2.713, 10.641], [0.001, 5.426, 10.638], [0.004, 0.001, 10.634], [1.566, 2.716, 10.634], [-3.132, 3.617, 8.891], [3.132, 3.617, 8.891], [0.0, 3.617, 8.891], [-1.566, 6.33, 8.891], [1.566, 0.904, 8.891], [-1.566, 4.521, 8.891], [0.0, 1.808, 8.891], [1.566, 4.521, 8.891], [-4.698, 4.521, 8.891], [3.132, 1.808, 8.891], [-3.132, 5.425, 7.114], [-1.566, 2.713, 7.114], [0.0, 5.425, 7.114], [0.0, 0.0, 7.114], [1.566, 2.713, 7.114], [-3.132, 3.617, 5.5], [3.133, 3.617, 5.5], [0.001, 3.617, 5.5], [-1.566, 6.33, 5.5], [1.567, 0.905, 5.5], [-1.567, 4.521, 5.5], [-0.001, 1.808, 5.5], [1.566, 4.521, 5.5], [-4.699, 4.521, 5.5], [3.132, 1.808, 5.5], [-0.94, 6.379, 16.622], [1.322, 4.553, 16.61], [-2.972, 8.153, 16.572], [1.441, 7.596, 16.687], [3.69, 5.992, 16.658], [-0.606, 9.505, 16.589], [-0.747, 7.943, 18.816], [1.369, 6.142, 18.821], [3.467, 4.329, 18.845], [-3.084, 6.581, 18.843], [-0.965, 4.772, 18.824], [1.133, 2.963, 18.822], [-0.847, 6.361, 21.035], [1.241, 4.552, 21.035], [-2.935, 8.169, 21.035], [1.502, 7.717, 21.035], [3.59, 5.909, 21.035], [-0.586, 9.526, 21.035], [-0.716, 7.943, 23.258], [1.372, 6.135, 23.258], [3.46, 4.326, 23.258], [-3.066, 6.587, 23.258], [-0.977, 4.778, 23.258], [1.111, 2.97, 23.258]]}, "run_times": ["search of a film's placings with PET-MAD (69 atoms): 48 s on 16 vCPUs (Intel Xeon).", "r²SCAN+rVV10 relaxation of a slab, 5 runs (24 to 69 atoms): 19 to 217 s each on 16 vCPUs (AMD EPYC, Intel Xeon)."]}